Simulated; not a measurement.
{"formula": "NaNdTiO4", "space_group": "P4/nmm", "property": "point defect", "of": {"defect": "Co on Ti's site"}, "method": {"name": "DD-RSH-CAM supercell at one k-point, with the atoms held where r²SCAN left them after a search in PBEsol, and corrected for its size", "program": "VASP 6.6.1, with our DFT code for the band gap and the permittivities, and pydefect 0.10.1 for the correction", "known_error": "Only four levels of V to Ni in semiconductors were checked, which were 0.5 eV from measured ones on average and up to 1.2."}, "notes": ["Charges from +3 to −3 were calculated, in a supercell of 112 atoms whose images lie 10.5 Å apart. There, at one mean-value k-point, away from Γ, VASP relaxed 37 defect structures with PBEsol, and then, with r²SCAN, the best at each charge that the defect held. A relaxation stops, often at its first step in the second functional, once it is predicted to gain under 4 meV more in the first or 8 meV in the second, and that gain is counted. One that runs out of steps may have up to 50 meV left. The size correction (after Kumagai and Oba) uses a static permittivity of 11 to 29 by axis.", "Only the nearest neighbours are listed, so longer bonds may be left out.", "The remaining notes are on the crystal's structure and ground state.", "Nd is calculated as trivalent, with its 4f electrons held in the core, so their moment and levels are left out. Its PAW file is pslibrary's, regenerated with an added f projector that was set by agreement with VASP.", "The gap in r²SCAN is usually too narrow, but the 4f levels that are left out, above all Pr's and Tb's, can really lie inside a wide gap, and make the real one narrower still."], "caution": "Some of these results are doubtful; see the notes after them.", "values": {"host_band_gap_eV": 6.0, "stable_charges": [2, -1, -2], "transition_levels": [{"charges": "+2/-1", "above_valence_band_eV": 1.36, "below_conduction_band_eV": 4.63}, {"charges": "-1/-2", "above_valence_band_eV": 4.17, "below_conduction_band_eV": 1.83}]}, "structure": {"origin_choice": 2, "cell": {"a": 3.722, "c": 13.024}, "sites": [["Na", "2c", 0.25, 0.25, 0.0825], ["Nd", "2c", 0.25, 0.25, 0.3912], ["Ti", "2c", 0.25, 0.25, 0.773], ["O", "2c", 0.25, 0.25, 0.5704], ["O", "2c", 0.25, 0.25, 0.9071], ["O", "4f", 0.75, 0.25, 0.2645]], "relaxed_in": "r²SCAN", "starting_structure": "a calculated one from the Materials Project"}, "ground_state": {"method": "r²SCAN", "program": "our DFT code", "energy_above_hull_meV_per_atom": 0, "magnetic_order_without_4f_moments": "none"}, "notes_on_the_results": {"notes": ["The perfect crystal gains by a distortion that a defect or a carrier set off in another calculation, so it is probably unstable at 0 K, and these numbers are for the undistorted form.", "VASP then ran DD-RSH-CAM on seven of the defect's structures and on the perfect cell, with the atoms held. Those are the states that were stable in r²SCAN or might become so, with any other spin that lay lowest in PBEsol but that neither of the two could hold, and the hybrid hasn't tested any other charge. The valence-band top is the perfect cell's highest level, moved by r²SCAN's step from its k-point to the true top, and the gap of 6.0 eV is DD-RSH-CAM's by our DFT code. The 4f electrons of Nd are held in the core, so any band edge, level or trapping that they would bring is left out. DD-RSH-CAM's share of exact exchange falls from 100% at short range to 24% at long range, which is the inverse of the crystal's electronic permittivity, and is half way between at 0.4 Å. Where a band edge is made of d levels whose shell isn't full, DD-RSH-CAM's gap can be far too wide: by 1 to 3 eV in the monoxides from MnO to NiO (Liu et al., 2020, J. Phys.: Condens. Matter 32, 015502). In our tests it is 0.7 eV too wide in TiO₂, whose shell is empty, and in LiCoO₂, whose cobalt has no moment, it is 6.5 eV where HSE06 gives 4.2.", "As the Fermi level rises through the gap, the defect's charge goes from +2 to −1, then −2. (+2/−1) lies 1.36 eV above the valence-band top and 4.63 eV below the conduction-band bottom. It takes more than one electron at once (negative U), and there the charge +1 lies 1.00 eV higher and 0 lies 0.96 eV higher. (−1/−2) lies 4.17 eV above the valence-band top and 1.83 eV below the conduction-band bottom.", "Counting from the valence-band top, the study from r²SCAN's energies, in HSE06's gap of 4.3 eV, has (+2/+1) at 0.22 eV; (+1/0) at 1.23 eV; (0/−1) at 1.81 eV; (−1/−2) at 3.66 eV. That puts (+2/+1) 4.07 eV, (+1/0) 3.05 eV, (0/−1) 2.48 eV and (−1/−2) 0.63 eV below HSE06's conduction-band bottom.", "At a charge of −1, with four unpaired electrons and 83% of the atoms' spin on one Co, it has 5 O at 1.74 to 1.96 Å, where Ti had 5 O at 1.75 to 1.92 Å. At a charge of −2, with three unpaired electrons and 93% of the atoms' spin on one Co, it has 5 O at 1.89 to 1.99 Å, where Ti had 5 O at 1.75 to 1.92 Å. At a charge of +2, with one unpaired electron and 71% of the atoms' spin on one Co, it has 6 O at 1.75 to 1.89 Å, where Ti had 5 O at 1.75 to 1.92 Å, and lies 0.6 Å off the site, and one O atom has moved 1.1 Å off its site, and two O have formed a bond of 1.46 Å.", "At a charge of +3, DD-RSH-CAM leaves a force of 3.2 eV/Å, net of any in the perfect cell, on an atom of a localised state that misses being stable by 0.41 eV, so that state might gain up to some tenths of an eV by relaxing.", "At a charge of −3 at least one starting structure didn't settle, or rearranged the whole cell, and is left out. Where Co has a partly filled d or f shell, its levels are less sure, since its structures and spins come from semilocal functionals, and a hybrid too can misplace such a shell.", "In r²SCAN another spin lay about as low at a charge of 0. The hybrid may not have been run with that spin, so such a charge may be more stable than it seems here."]}, "run_times": {"this_property": ["Our DFT code, r²SCAN DFPT permittivity and Born charges with their ground state (14 atoms, 50 k-points, 144-point k-mesh for the field's response in a reduced basis, 288-point k-mesh for the sum of the electric susceptibility): 93 s on 16 vCPUs (AMD EPYC).", "Our DFT code, RPA@r²SCAN dielectric matrix at one q-point with its ground state (14 atoms, 9 k-points, 753 empty bands, 150 eV screening cutoff): 8 s on 16 vCPUs (AMD EPYC).", "Our DFT code, DD-RSH-CAM single point (14 atoms, 36 k-points): 15 s on 16 vCPUs (AMD EPYC).", "Our DFT code, DD-RSH-CAM's screened stand-in single point with band energies (14 atoms, 36 k-points, bands at 1 k-point): 30 s on 16 vCPUs (AMD EPYC).", "Our DFT code, r²SCAN single point (14 atoms, 50 k-points): 7 s on 4 vCPUs (AMD EPYC).", "Our DFT code, HSE06 single point with band energies (14 atoms, 36 k-points, bands at 1 k-point): 48 s on 16 vCPUs (AMD EPYC).", "Our DFT code, r²SCAN single point with band energies (14 atoms, 128 k-points, bands at 4 k-points): 8 s on 4 vCPUs (AMD EPYC).", "Our DFT code, r²SCAN DFPT Γ-point phonons, permittivity and Born charges with their ground state (14 atoms, 50 k-points, 144-point k-mesh for the field's response in a reduced basis, 288-point k-mesh for the sum of the electric susceptibility): 3.0 min on 16 vCPUs (AMD EPYC).", "pydefect, finite-size charge corrections, 47 runs: 2 to 4 s each on 4 vCPUs, summing to 2.1 min.", "Its runs, timed or not, include those on the perfect crystal, and the semilocal search for the defect's structures."]}}